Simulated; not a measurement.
{"formula": "CrSnO4", "space_group": "P2_1/c", "property": "surface energy and band edges", "of": {"face": "(0 0 1)", "termination": "O, with O at 0.14 Å and CrSn at 0.84 Å beneath it as cut"}, "method": {"name": "r²SCAN on a slab, with HSE06 for the band edges that are marked so", "program": "dft", "known_error": "Magnets with a gap are untested, and on ten faces of other crystals ionisation energies were on average 0.8 eV too low in r²SCAN and 0.4 eV off in HSE06, and up to 1.7 and 1.1 too low."}, "notes": ["The slab was started in the crystal's magnetic order, and no other was tried at the face.", "The moments are sizes, for each element's outermost atoms, however deep those lie. Each is within a sphere whose radius is about 0.4 of its atom's shortest bond, so a change in that bond at the face changes the value by that alone.", "The cut breaks 7.9 Cr–O (1.97 Å) and 7.9 Sn–O (2.03 Å) bonds per nm², for the two new faces together.", "The slab's atoms weren't shaken in DFT, so any distortion that orders the orbitals at the face may have been missed. In our tests with a U on six faces whose ions have a choice of orbitals, shaking lowered two surface energies, by 12 and 23%.", "The slab is bare and stoichiometric. A learned potential (PET-OMat) chose its cut and starting positions, from which r²SCAN relaxed it, with its middle held. A reconstruction may have been missed.", "The values leave out spin–orbit coupling.", "The remaining notes are on the crystal's structure and ground state.", "r²SCAN can choose the wrong magnetic order, or give one to a crystal that really has none."], "caution": "Some of these results are doubtful; see the notes after them.", "structure": {"cell": {"a": 5.478, "b": 4.602, "c": 5.487, "beta": 111.46}, "sites": [["Cr", "2a", 0, 0, 0], ["Sn", "2d", 0.5, 0, 0.5], ["O", "4e", 0.1338, 0.2087, 0.3365], ["O", "4e", 0.3388, 0.6735, 0.636]], "relaxed_in": "r²SCAN", "starting_structure": "a calculated one from the Alexandria database", "slab": {"atoms": 48, "thickness_A": 20.4, "surface_cell": {"a": 4.6, "b": 5.48, "gamma": 90.0}}}, "values": {"surface_energy_J_per_m2": 1.44, "ionisation_energy_eV": 6.02, "electron_affinity_eV": 5.9, "ionisation_energy_hse06_eV": 8.01, "electron_affinity_hse06_eV": 6.31, "gap_at_face_eV": 0.12, "tensile_surface_stress_averaged_over_directions_N_per_m": 1.1, "outer_atoms_move_out_from_slab_middle_A": {"O": -0.08}, "moment_within_spheres_of_topmost_atoms_μB": {"Cr": 1.4}, "their_moment_within_spheres_in_the_crystal_μB": {"Cr": 1.79}}, "ground_state": {"method": "r²SCAN", "program": "dft", "energy_above_hull_meV_per_atom": 73, "magnetic_order": "ferromagnetic"}, "notes_on_the_results": {"notes": ["HSE06 changes the step in potential across the face by 0.8 eV, far more than usual, so its band edges are less sure.", "In r²SCAN+U (U = 1 eV on Cr) the crystal has a gap of 0.34 eV. Here it's relaxed and cut without the U, which our slabs keep only for closed shells, or for magnets with a clear gap. The slab's d or f electrons may still have settled in other orbitals than the crystal's, which isn't checked directly.", "The remaining notes are on the crystal's structure and ground state.", "Learned potentials relaxed some other structures of this formula and put them higher, and DFT didn't calculate them, so one may still be lower.", "Without a U, the gap in r²SCAN of a compound with moments on an open d shell can be several times too narrow."]}, "run_times": {"this_property": ["The learned potential PET-OMat, first guess at the structure, which DFT may not use (12 atoms): 8 s on 4 vCPUs (AMD EPYC).", "The learned potential PET-OMat, screening and relaxations of candidate slabs, 3 runs (at most 96 atoms): from 77 s (1 face) to 5.5 min (13 faces) on 16 vCPUs (AMD EPYC), summing to 8.2 min.", "r²SCAN relaxation in a fixed cell, 8 runs (spin-polarised, cell with vacuum): from 70 s (36 atoms, 25 k-points, 7 steps) to 5.2 min (60 atoms, 49 k-points, 6 steps) on 16 vCPUs, summing to 20 min.", "r²SCAN single point, 12 runs (spin-polarised): from 12 s (12 atoms, 294 k-points) to 4.7 min (72 atoms, 72 k-points, cell with vacuum) on 16 vCPUs, summing to 19 min.", "r²SCAN single point with band energies, 2 runs (spin-polarised, cell with vacuum): 2.3 min (48 atoms, 42 k-points, bands at 28 k-points) and 8.7 min (72 atoms, 72 k-points, bands at 20 k-points) on 16 vCPUs (Intel Xeon).", "r²SCAN single point with band energies, 2 runs (12 atoms, bands at 1 k-point, spin-polarised): 13 s (75 k-points) and 22 s (160 k-points) on 4 vCPUs (Intel Xeon).", "HSE06 single point with band energies (12 atoms, 75 k-points, bands at 5 k-points, spin-polarised): 40 s on 16 vCPUs (Intel Xeon).", "HSE06 single point, 3 runs (spin-polarised, cell with vacuum): from 3.8 min (36 atoms, 16 k-points) to 7.1 min (48 atoms, 12 k-points) on 16 vCPUs, summing to 15 min.", "Together these used 20 vCPU-hours.", "These runs were for 3 cuts of its faces together."]}}